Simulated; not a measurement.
{"formula": "CaLa2ScSe4", "space_group": "P2/m", "property": "relaxed structure and formation energy", "method": {"name": "r²SCAN+rVV10", "program": "dft"}, "notes": ["A learned potential took the relaxation's first steps, and DFT finished it. No distortion of lower symmetry was looked for, except any that an order of spins or orbitals brings, so the crystal may be unstable against one.", "The hull is built from a list of measured and predicted phases of these elements, in the same method. Most of those were relaxed by a learned potential and then loosely by DFT, which in a few left the potential's cell as it was.", "In our tests the cohesive energies of 22 transition metals missed by 0.4 eV per atom on average, and a compound carries its elements' errors in proportion.", "The states at the Fermi level are averaged over about 0.1 eV.", "A label such as La1 counts that element's sites, in the structure's order.", "The formation energy is relative to fcc Ca, double hcp La, hcp Sc (ferromagnetic in r²SCAN+rVV10, unlike the real metal; the moments lower that metal by about 40 meV per Sc atom) and trigonal Se.", "Our list of phases has no other structure of this formula, so none was compared."], "structure": {"cell": {"a": 7.155, "b": 4.124, "c": 7.253, "beta": 109.06}, "sites": [["Ca", "1a", 0, 0, 0], ["La", "1f", 0, 0.5, 0.5], ["La", "1g", 0.5, 0, 0.5], ["Sc", "1e", 0.5, 0.5, 0], ["Se", "2m", 0.2671, 0, 0.7777], ["Se", "2n", 0.2516, 0.5, 0.2279]], "relaxed_in": "r²SCAN+rVV10", "before_relaxation": {"source": "a calculated one from the Alexandria database", "space_group": "P2/m", "cell": {"a": 7.208, "b": 4.146, "c": 7.283, "beta": 109.01}, "sites": [["Ca", "1a", 0, 0, 0], ["La", "1f", 0, 0.5, 0.5], ["La", "1g", 0.5, 0, 0.5], ["Sc", "1e", 0.5, 0.5, 0], ["Se", "2m", 0.2668, 0, 0.7764], ["Se", "2n", 0.2521, 0.5, 0.2295]]}}, "values": {"formation_energy_eV_per_atom": -2.123, "energy_above_hull_meV_per_atom": 65, "cohesive_energy_eV_per_atom": 5.33, "band_gap_eV": 0.0, "states_at_fermi_level_per_eV_per_atom": 0.5, "unenhanced_sommerfeld_coefficient_mJ_per_K2_per_mol_of_atoms": 1.18, "density_g_per_cm3": 5.57, "volume_Å3_per_atom": 25.28, "magnetic_order": "none", "dimensions_of_bonding": 3, "is_polar": false, "nearest_neighbours_Å": {"Sc–Se": 2.79, "Ca–Se": 2.88, "La–Se": 3.0}, "neighbours": {"Ca": "6 Se at 2.88 Å [CaSe₆ octahedron, angles 85 to 95°]", "La1": "6 Se (4 at 3.07 and 2 at 3.08 Å) [LaSe₆ octahedron, angles 84 to 96°]", "La2": "6 Se at 3.00 Å [LaSe₆ octahedron, angles 84 to 96°]", "Sc": "6 Se (2 at 2.79 and 4 at 2.81 Å) [ScSe₆ octahedron, angles 85 to 95°]", "Se1": "2 Sc at 2.81 Å, 1 Ca at 2.88 Å and 3 La (1 at 3.00 and 2 at 3.07 Å)", "Se2": "1 Sc at 2.79 Å, 2 Ca at 2.88 Å and 3 La (2 at 3.00 and 1 at 3.08 Å)"}, "lowest_mixture_of_other_formulas": [{"formula": "LaSe", "space_group": "Fm-3m", "share_of_atoms": 0.5, "formation_energy_eV_per_atom": -2.274, "structure_is_from": "the Materials Project"}, {"formula": "CaSe", "space_group": "Fm-3m", "share_of_atoms": 0.25, "formation_energy_eV_per_atom": -2.337, "structure_is_from": "the Materials Project"}, {"formula": "ScSe", "space_group": "P6_3/mmc", "share_of_atoms": 0.25, "formation_energy_eV_per_atom": -1.866, "structure_is_by_analogy": true}], "energy_above_that_mixture_meV_per_atom": 65}, "notes_on_the_results": {"notes": ["Through its 6 Se, Ca shares edges with 2 Ca, 6 La and 4 Sc, and corners with 6 La. Through its 6 Se, La1 shares edges with 4 Ca, 6 La and 2 Sc, and corners with 6 Sc. Through its 6 Se, La2 shares edges with 2 Ca, 6 La and 4 Sc, and corners with 6 Ca. Through its 6 Se, Sc shares edges with 4 Ca, 6 La and 2 Sc, and corners with 6 La.", "The ScSe in the mixture lies 33 meV per atom below a measured form, which is in space group Fm-3m (COD 1537916).", "No lower state came from starting with parallel or opposed spins."], "on_the_method": {"known_error": "On compounds with a large volume per atom in our tests, it missed measured formation enthalpies by 0.06 eV per atom and volumes by 1.7% on average. Its competing phases and elements may have used any of our builds. Put on one zero, their energies agreed within 0.13 meV per atom in nine of ten, but about one magnetic run in fifty ended in another state."}}, "run_times": {"relaxation_and_ground_state": ["The learned potential PET-MAD, first guess at the structure, which DFT may not use (8 atoms): 8 s on 4 vCPUs (AMD EPYC).", "r²SCAN+rVV10 single point, 4 runs (8 atoms): from 13 s (144 k-points, light settings) to 16 s (48 k-points, spin-polarised) on 4 vCPUs, summing to 56 s.", "r²SCAN+rVV10 single point, 8 runs: from 7 s (8 atoms, 144 k-points, spin-polarised, light settings) to 14 s (16 atoms, 100 k-points, spin-polarised, light settings) on 16 vCPUs (AMD EPYC), summing to 91 s.", "r²SCAN+rVV10 relaxation (8 atoms, 200 k-points, 5 steps): 13 s on 16 vCPUs (AMD EPYC).", "r²SCAN+rVV10 single point with band energies (8 atoms, 240 k-points, bands at 324 k-points): 14 s on 16 vCPUs (AMD EPYC).", "Together these used 36 vCPU-minutes."]}}